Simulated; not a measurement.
{"material": "amorphous SiO₂/largely crystalline HfO₂ with an oxide layer of 75% Tl and 25% Ti", "family": "dipole layers between amorphous silica and largely crystalline hafnia", "design": {"dopant": "Tl", "codopant": "Ti", "share": 25}, "added_cations_1e14_per_cm2": {"Ti": 1.81, "Tl": 5.44}, "method": "Learned potentials made this structure. NEP89 quenched the two films, and PET-MAD relaxed them, and then, with every mass set to 25 u, melted the middle of the stack at 5000 K, held it at 3200 K for 4.5 ps, cooled it to 1400 K in 9 ps and then to 100 K, and relaxed it. r²SCAN at 500 eV (PAW, Γ point, dipole correction) then relaxed it for up to 12 steps, towards 0.12 eV/Å. Atoms tagged 0 stayed where the potentials put them, and those tagged 2 moved as one body. The undoped stacks' and crystalline oxides' values were calculated beforehand in the DFT code, with the same PAW files. A threshold shift is the vacuum step of a blank, which is the same stack with a layer of HfO₂, less this stack's.", "check_against_measurements": "This method missed its check: for six elements, differences between mean shifts were 0.32 V off, where 0.25 was allowed and predicting no change gives 0.44. That supports a large change's direction, and not its size. The other quantities are unchecked. Measured with Ti alone, in other stacks: about +0.25 V for 1 nm of its oxide (Maeng et al., Applied Physics Letters 96, 082905, 2010). No measured shift was compared for Tl.", "limits": "There is no silicon channel, gate metal or fixed charge, and the layer was put at the interface by hand. The potentials have no explicit long-range electrostatics. PET-MAD's energies favour large dipoles more than r²SCAN's do, so it probably exaggerates differences between layers. The slab's free faces can set its gap. The melt's height is fixed by an assumed volume for each oxide, which the added thickness mostly repeats.", "note": "This is one small glass. Its step scatters from glass to glass by 0.6 to 1.2 V, depending on the layer, so only the mean of many is a prediction. A state's shares are as the DFT code divides it among the atoms, and another division would give other shares.", "zero_of_the_shifts": "The blank only adds HfO₂ to HfO₂, which should shift nothing, yet its vacuum step lies 0.26 ± 0.05 V from that of the stack with no layer, for an unknown cause. So the zero of these shifts is unsure by about that much, and those from the blank were mostly more negative than the measured ones.", "threshold_shift_of_all_cells_V": {"mean": -0.962, "standard_error": 0.072, "cells": 125, "mean_from_the_stack_with_no_layer": -0.69}, "r2SCAN": {"vacuum_step_hafnia_less_silica_eV": -0.843, "slab_gap_eV": 3.294, "highest_filled_state_shares": {"Si": 0.01, "O": 0.56, "Hf": 0.02, "Ti": 0.01, "Tl": 0.39}, "lowest_empty_state_shares": {"Si": 0.01, "O": 0.26, "Hf": 0.04, "Ti": 0.42, "Tl": 0.27}, "threshold_shift_V": -0.773, "largest_force_left_eV_per_angstrom": 0.086, "dopants": {"Ti": {"effective_coordination_number": 3.87, "oxygen_bond_angstrom": 1.825, "share_of_its_oxygens_on_Si": 0.29, "share_of_its_oxygens_on_Hf": 0.43}, "Tl": {"effective_coordination_number": 3.63, "oxygen_bond_angstrom": 2.671, "share_of_its_oxygens_on_Si": 0.35, "share_of_its_oxygens_on_Hf": 0.53}}, "Si_O_Si_bridges": 46, "oxygens_on_one_Si": 4, "O_O_bonds": 0}, "structure_from_the_learned_potentials": {"cell_angstrom": [10.5, 10.5, 29.0], "elements": "Si O Si O O O O O O Si O O O O Si Si O Si O Si O O O O Si O Si Si O O Si O O Si Si Si O O O Si O Si O O O Si Si Si Si O O O O O O O O O O O Si Si O O Si O O Si O O O O Hf O O O O O O O O O O O Hf Hf Hf O Hf O O O O O Hf Hf O O Hf O Hf O O O Hf O O O O Hf Hf O O Hf O O O O Hf Hf O O Hf Hf O O Hf O O Hf O O O Hf Hf O O O Hf O Hf O Hf O O O O O Ti Ti Tl Tl Tl Tl O Tl O Tl O", "tags": "111010101100101011100001100001100000100110101101111001101110001000011100111121222112111212221112212122221211222122212111211211122111122112212222111111111111111", "positions_angstrom": [[5.996, 9.97, 10.668], [10.353, 1.074, 10.301], [2.76, 8.484, 11.815], [9.895, 1.526, 6.185], [6.656, 3.111, 13.093], [2.95, 8.216, 5.463], [3.438, 1.736, 12.538], [3.954, 6.67, 8.888], [8.968, 2.441, 12.125], [9.881, 1.118, 11.864], [7.539, 0.433, 5.416], [5.524, 9.154, 5.388], [1.424, 7.502, 11.813], [8.316, 4.594, 7.828], [7.954, 9.15, 12.664], [4.426, 3.384, 8.711], [2.302, 1.216, 14.801], [7.234, 4.542, 9.062], [2.244, 2.064, 10.372], [0.412, 2.685, 6.728], [1.203, 8.597, 7.374], [1.874, 0.763, 8.352], [1.94, 2.366, 6.312], [7.432, 5.975, 9.865], [8.314, 6.261, 11.216], [10.326, 4.081, 6.163], [7.068, 9.426, 5.858], [8.041, 10.284, 8.458], [0.317, 2.795, 8.357], [5.528, 8.598, 9.957], [2.206, 0.871, 13.224], [9.375, 7.399, 7.408], [2.1, 6.208, 6.957], [9.219, 7.242, 5.791], [4.06, 9.236, 6.117], [2.875, 1.327, 7.162], [0.703, 1.317, 12.785], [3.12, 4.274, 8.382], [8.546, 5.795, 5.466], [7.723, 3.484, 11.928], [6.487, 9.789, 12.204], [1.636, 7.568, 6.184], [9.115, 10.246, 12.26], [5.764, 4.244, 8.357], [7.426, 3.461, 10.301], [3.755, 1.791, 10.952], [8.265, 1.59, 6.293], [4.164, 8.262, 9.158], [0.63, 6.916, 10.533], [4.54, 3.066, 10.313], [7.411, 10.346, 9.93], [0.289, 7.352, 5.258], [3.415, 0.221, 6.118], [9.896, 6.004, 10.983], [2.986, 8.781, 10.186], [9.588, 9.929, 8.122], [7.998, 5.072, 12.293], [4.757, 0.537, 10.596], [7.87, 8.899, 14.231], [7.849, 1.303, 7.872], [10.303, 8.498, 8.172], [2.657, 5.803, 8.432], [1.534, 5.988, 9.572], [7.112, 9.356, 7.49], [8.732, 4.411, 6.284], [4.313, 8.902, 7.669], [8.168, 8.371, 5.257], [1.02, 1.696, 9.365], [2.405, 9.842, 12.671], [0.007, 8.16, 9.716], [4.19, 2.051, 7.808], [7.878, 3.098, 5.792], [4.482, 9.979, 18.268], [4.194, 3.163, 19.973], [0.646, 5.895, 19.961], [8.113, 7.746, 11.814], [0.735, 4.217, 23.742], [3.128, 2.837, 17.643], [4.236, 4.217, 23.742], [0.736, 9.466, 23.743], [9.488, 1.808, 21.733], [4.328, 0.624, 19.989], [2.461, 0.341, 18.176], [7.736, 9.465, 23.742], [7.812, 9.832, 18.578], [4.28, 4.529, 18.515], [5.947, 7.256, 19.556], [4.238, 9.465, 23.743], [2.388, 7.178, 19.515], [5.987, 9.783, 21.923], [5.985, 1.81, 21.733], [9.488, 9.782, 21.922], [0.696, 8.426, 20.014], [9.44, 8.615, 18.069], [0.5, 4.692, 18.117], [2.486, 8.315, 23.314], [4.233, 7.025, 23.68], [0.74, 4.69, 16.183], [9.487, 3.066, 23.315], [9.382, 3.364, 17.925], [4.237, 5.65, 22.212], [7.739, 4.216, 23.743], [7.739, 7.024, 23.683], [4.238, 1.776, 23.69], [9.424, 7.214, 19.617], [2.486, 4.535, 21.924], [7.712, 8.411, 19.978], [5.869, 5.864, 18.083], [9.488, 4.53, 21.92], [5.987, 3.065, 23.316], [9.488, 8.315, 23.314], [7.815, 0.663, 20.123], [0.737, 7.024, 23.687], [4.238, 0.403, 22.217], [2.481, 7.061, 21.729], [4.231, 5.9, 20.084], [0.738, 1.775, 23.689], [5.926, 3.366, 18.083], [7.638, 4.558, 18.203], [0.698, 9.718, 18.516], [2.488, 1.813, 21.735], [9.328, 5.915, 18.016], [9.543, 2.042, 19.546], [2.487, 3.067, 23.318], [0.752, 0.663, 20.084], [4.118, 8.36, 19.499], [2.536, 1.887, 19.546], [5.988, 4.533, 21.925], [5.988, 7.058, 21.731], [6.05, 2.064, 19.651], [7.684, 5.88, 19.986], [0.904, 3.11, 19.415], [7.779, 3.176, 19.788], [7.738, 0.4, 22.216], [0.736, 5.652, 22.213], [9.518, 0.593, 18.129], [6.21, 0.663, 18.193], [7.737, 1.774, 23.685], [0.738, 0.403, 22.216], [1.937, 8.234, 17.809], [7.739, 5.65, 22.214], [9.49, 7.058, 21.731], [5.987, 8.316, 23.313], [2.488, 9.787, 21.926], [6.141, 8.687, 17.996], [4.75, 2.882, 15.33], [3.958, 7.686, 12.486], [5.402, 5.517, 14.316], [6.139, 4.012, 14.736], [3.54, 1.792, 16.097], [6.84, 0.629, 15.148], [3.627, 5.266, 12.552], [8.858, 6.631, 15.26], [5.178, 8.046, 14.608], [4.411, 0.251, 16.348], [9.892, 2.843, 15.399], [7.439, 4.369, 16.009], [2.15, 6.595, 15.725], [2.518, 5.571, 18.141]]}, "structure_after_r2SCAN": {"cell_angstrom": [10.5, 10.5, 29.0], "elements": "Si O Si O O O O O O Si O O O O Si Si O Si O Si O O O O Si O Si Si O O Si O O Si Si Si O O O Si O Si O O O Si Si Si Si O O O O O O O O O O O Si Si O O Si O O Si O O O O Hf O O O O O O O O O O O Hf Hf Hf O Hf O O O O O Hf Hf O O Hf O Hf O O O Hf O O O O Hf Hf O O Hf O O O O Hf Hf O O Hf Hf O O Hf O O Hf O O O Hf Hf O O O Hf O Hf O Hf O O O O O Ti Ti Tl Tl Tl Tl O Tl O Tl O", "tags": "111010101100101011100001100001100000100110101101111001101110001000011100111121222112111212221112212122221211222122212111211211122111122112212222111111111111111", "positions_angstrom": [[6.011, 9.933, 10.672], [10.352, 0.972, 10.216], [2.772, 8.359, 11.743], [9.895, 1.526, 6.185], [6.568, 2.861, 12.848], [2.95, 8.216, 5.463], [3.404, 1.639, 12.506], [3.954, 6.67, 8.888], [8.96, 2.283, 12.026], [9.862, 0.961, 11.768], [7.539, 0.433, 5.416], [5.524, 9.154, 5.388], [1.407, 7.423, 11.776], [8.316, 4.594, 7.828], [7.956, 9.022, 12.663], [4.426, 3.384, 8.711], [2.198, 0.934, 14.702], [7.236, 4.498, 9.042], [2.239, 2.058, 10.36], [0.412, 2.685, 6.728], [1.203, 8.597, 7.374], [1.874, 0.763, 8.352], [1.94, 2.366, 6.312], [7.399, 5.895, 9.893], [8.3, 6.126, 11.236], [10.326, 4.081, 6.163], [7.068, 9.426, 5.858], [8.041, 10.284, 8.458], [0.317, 2.795, 8.357], [5.542, 8.576, 9.936], [2.184, 0.712, 13.112], [9.375, 7.399, 7.408], [2.1, 6.208, 6.957], [9.219, 7.242, 5.791], [4.06, 9.236, 6.117], [2.875, 1.327, 7.162], [0.701, 1.17, 12.654], [3.12, 4.274, 8.382], [8.546, 5.795, 5.466], [7.715, 3.312, 11.812], [6.503, 9.685, 12.194], [1.636, 7.568, 6.184], [9.129, 10.081, 12.178], [5.764, 4.244, 8.357], [7.463, 3.348, 10.19], [3.752, 1.744, 10.93], [8.265, 1.59, 6.293], [4.175, 8.254, 9.147], [0.591, 6.857, 10.508], [4.542, 3.026, 10.304], [7.413, 10.341, 9.929], [0.289, 7.352, 5.258], [3.415, 0.221, 6.118], [9.882, 5.915, 10.963], [2.968, 8.751, 10.136], [9.588, 9.929, 8.122], [8.006, 4.879, 12.254], [4.771, 0.5, 10.588], [7.909, 8.781, 14.226], [7.849, 1.303, 7.872], [10.303, 8.498, 8.172], [2.657, 5.803, 8.432], [1.506, 5.957, 9.538], [7.112, 9.356, 7.49], [8.732, 4.411, 6.284], [4.313, 8.902, 7.669], [8.168, 8.371, 5.257], [1.015, 1.687, 9.354], [2.434, 9.706, 12.591], [-0.025, 8.117, 9.71], [4.19, 2.051, 7.808], [7.878, 3.098, 5.792], [4.484, 9.386, 17.907], [4.226, 2.571, 19.651], [0.672, 5.301, 19.6], [8.078, 7.596, 11.846], [0.758, 3.596, 23.379], [3.101, 2.32, 17.385], [4.259, 3.596, 23.379], [0.759, 8.845, 23.379], [9.511, 1.187, 21.37], [4.345, 0.02, 19.622], [2.484, -0.206, 17.811], [7.759, 8.844, 23.378], [7.833, 9.23, 18.214], [4.305, 3.947, 18.195], [5.967, 6.669, 19.204], [4.26, 8.845, 23.379], [2.426, 6.596, 19.163], [6.01, 9.162, 21.559], [6.008, 1.189, 21.37], [9.51, 9.162, 21.558], [0.727, 7.835, 19.638], [9.476, 8.017, 17.696], [0.532, 4.113, 17.789], [2.508, 7.694, 22.95], [4.256, 6.404, 23.317], [0.746, 4.227, 15.854], [9.51, 2.445, 22.952], [9.407, 2.797, 17.591], [4.26, 5.03, 21.849], [7.761, 3.595, 23.38], [7.762, 6.403, 23.32], [4.261, 1.155, 23.326], [9.455, 6.632, 19.269], [2.509, 3.914, 21.561], [7.744, 7.813, 19.61], [5.884, 5.284, 17.75], [9.51, 3.909, 21.557], [6.01, 2.444, 22.952], [9.51, 7.694, 22.95], [7.838, 0.051, 19.757], [0.759, 6.403, 23.323], [4.261, -0.217, 21.854], [2.504, 6.44, 21.365], [4.255, 5.316, 19.738], [0.76, 1.154, 23.325], [5.951, 2.775, 17.752], [7.659, 3.979, 17.884], [0.723, 9.143, 18.15], [2.511, 1.192, 21.371], [9.357, 5.344, 17.673], [9.562, 1.444, 19.188], [2.509, 2.446, 22.954], [0.77, 0.056, 19.72], [4.144, 7.774, 19.154], [2.55, 1.303, 19.219], [6.011, 3.912, 21.561], [6.01, 6.438, 21.367], [6.072, 1.465, 19.304], [7.711, 5.281, 19.634], [0.917, 2.513, 19.078], [7.801, 2.566, 19.444], [7.761, -0.22, 21.852], [0.759, 5.032, 21.849], [9.532, 0.009, 17.762], [6.225, 0.066, 17.839], [7.759, 1.153, 23.321], [0.761, -0.218, 21.852], [2.013, 7.687, 17.456], [7.762, 5.029, 21.85], [9.513, 6.437, 21.367], [6.009, 7.695, 22.949], [2.51, 9.166, 21.562], [6.156, 8.094, 17.645], [4.75, 2.459, 15.144], [3.977, 7.525, 12.342], [5.261, 5.125, 14.16], [6.073, 3.651, 14.525], [3.568, 1.316, 15.88], [6.936, 0.464, 15.14], [3.564, 5.111, 12.328], [9.018, 6.256, 15.187], [5.267, 7.673, 14.512], [4.426, -0.262, 16.005], [9.884, 2.404, 15.063], [7.438, 3.96, 15.725], [2.208, 6.102, 15.419], [2.556, 5.007, 17.798]]}, "run_times": ["melt and quench of 2 cells with the learned potential PET-MAD, 64 runs (159 atoms): 1,997 to 5,311 s each on 4 vCPUs (AMD EPYC, Intel Xeon).", "r²SCAN relaxation, 125 runs (159 atoms): 112 to 1,273 s each on 16 vCPUs (AMD EPYC, Intel Xeon).", "HSE06 single point, 4 runs (159 atoms): 459 to 720 s each on 16 vCPUs (AMD EPYC)."]}